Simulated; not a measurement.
{"formula": "YCuSnS3", "space_group": "Ama2", "property": "spontaneous polarisation and its reversal", "method": {"name": "r²SCAN, by the Berry phase along a path from a relaxed non-polar structure, at 0 K", "program": "The DFT code, with our own scripts for that structure, the path, the branch and the barrier", "known_error": "In our tests on 22 ferroelectric phases, the polarisation at 0 K was typically 28% from the one measured at finite temperature and usually too high, by half or more in all five with barriers under 5 meV per atom. At worst it was 6.6 times the measured one in SrBi₂Ta₂O₉ and 3.5 times in Sn₂P₂S₆, or 1.9 and 2.3 times other published values, which we took up only after seeing those misses. No measurement tests the barrier or the field."}, "notes": ["The polarisation is the change from the reference, a non-polar structure halfway to the reversed crystal, on the one branch that the Berry phase follows over 6 points of a path from there to the crystal, which are interpolated and not relaxed. It is the charge that this route carries, and one that moves other atoms, or turns whole molecules, can give another size or the opposite sign.", "The reference was relaxed with its symmetry held, and is given with its own axes, origin and order of sites.", "The shifts of the crystal's sites run from the reference to the crystal, and are measured from the mean of the S atoms.", "The reference is the top of the path. Another route could be easier.", "The ideal field comes from the path's steepest slope of the energy against the polarisation, with the whole crystal turning over at once. Real crystals switch at far lower fields, by moving the walls between domains, if they don't break down first.", "References were sought only in the crystal's primitive cell. An antipolar order that needs a larger cell wasn't tried, and could lie far lower, even below the crystal.", "Where a cation has a lone pair, as Pb, Bi and Sn can, r²SCAN can greatly overstate the polar distortion, as it did in PbTiO₃ and Sn₂P₂S₆.", "The values leave out spin–orbit coupling.", "The remaining notes are on the crystal's structure and ground state.", "r²SCAN puts Cu's and Ag's filled d levels too high, so such a compound's gap is typically 0.6 to 1.1 eV too narrow, and can close."], "caution": "Some of these results are doubtful; see the notes after them.", "structure": {"cell": {"a": 10.291, "b": 12.866, "c": 4.001}, "sites": [["Y", "4a", 0, 0, 0], ["Cu", "4b", 0.25, 0.0261, 0.4711], ["Sn", "4b", 0.25, 0.2435, 0.8345], ["S", "4b", 0.25, 0.4235, 0.4895], ["S", "8c", 0.0695, 0.1345, 0.5022]], "relaxed_in": "r²SCAN", "starting_structure": "a calculated one from the Alexandria database"}, "values": {"spontaneous_polarisation_μC_per_cm2": 35.7, "switching_barrier_upper_bound_meV_per_atom": 22.5, "polar_well_depth_upper_bound_meV_per_atom": 22.5, "ideal_switching_field_upper_bound_MV_per_cm": 7.4, "its_components_along_the_axes_μC_per_cm2": {"c": -35.7}, "quanta_between_branches_μC_per_cm2": {"c": 24.2}, "shifts_along_the_polarisation_Å": {"Y": -0.01, "Cu": 0.11, "Sn": 0.65, "S1": 0.03, "S2": -0.02}, "reference_band_gap_eV": 1.48, "reference_energy_above_the_crystal_meV_per_atom": 22.5, "reference_structure": {"space_group": "Cmcm", "cell": {"a": 3.881, "b": 12.822, "c": 10.236}, "sites": [["Y", "4a", 0, 0, 0], ["Cu", "4c", 0, 0.4719, 0.25], ["Sn", "4c", 0, 0.7569, 0.25], ["S", "4c", 0, 0.0794, 0.25], ["S", "8f", 0, 0.361, 0.0722]]}}, "ground_state": {"method": "r²SCAN", "program": "dft", "energy_above_hull_meV_per_atom": 28, "magnetic_order": "none"}, "notes_on_the_results": {"notes": ["The path has a gap at every point that was calculated.", "The search went on to far references, which take a large shear, or a shift of over 1.2 Å for some atom or 0.56 Å as a root mean square. Their paths' values are printed only for comparison, since a real crystal may well not switch by so long a route.", "A far one, in space group C2/c, lies 224 meV per atom above the crystal. Its unrelaxed path's barrier is 224 meV per atom, and it carries 59.9 μC/cm².", "A far one, in space group Cccm, lies 345 meV per atom above the crystal. It gives no firm polarisation, since it has no gap, or one under 0.15 eV, in r²SCAN (whose gaps are usually too narrow). Followed across the little gap that is left, its path gives a polarisation of 11.5 μC/cm² along −c and a barrier of 345 meV per atom, which are too unsure to be given as values."]}, "run_times": {"this_property": ["r²SCAN relaxation, 2 runs (12 atoms, 48 k-points): 52 s (8 steps) and 52 s (7 steps) on 4 vCPUs (Intel Xeon).", "r²SCAN relaxation, 5 runs (12 atoms): from 6 s (180 k-points, 2 steps) to 22 s (162 k-points, 2 steps) on 16 vCPUs, summing to 59 s.", "r²SCAN single point with band energies, 7 runs (12 atoms): from 14 s (48 k-points, bands at 13 k-points) to 34 s (96 k-points, bands at 19 k-points) on 4 vCPUs (Intel Xeon), summing to 2.4 min.", "r²SCAN single point with band energies, 2 runs (12 atoms): 6 s (45 k-points, bands at 65 k-points) and 10 s (96 k-points, bands at 100 k-points) on 16 vCPUs (AMD EPYC).", "r²SCAN single point with Berry-phase polarisation, 16 runs (12 atoms): from 29 s (192 k-points) to 56 s (256 k-points) on 4 vCPUs (Intel Xeon), summing to 11 min.", "r²SCAN single point with Berry-phase polarisation, 10 runs (12 atoms, 256 k-points): 8 to 37 s each on 16 vCPUs, summing to 2.6 min.", "The learned potential PET-OMat, screening of polarisation-switching paths (12 atoms, 2 paths): 11 s on 4 vCPUs (Intel Xeon).", "r²SCAN single point (12 atoms, 144 k-points): 39 s on 4 vCPUs (Intel Xeon).", "Together these used 2.1 vCPU-hours."]}}